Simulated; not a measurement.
{"formula": "CaMn2Al9", "space_group": "P6/mmm", "property": "magnetic moments under pressure", "method": {"name": "r²SCAN, from cells of slightly less and more volume with the shape and atoms relaxed, at 0 K", "program": "dft", "known_error": "In our tests of r²SCAN on three strongly magnetic metals, the net moment's fall with pressure was within 12% of the measured one in two of them, but three times too small in YFe₂, and in 29 crystals whose d ln m/d ln V was 1 or more, another meta-GGA found no magnetic order in half, and typically differed by a factor of two in the rest."}, "notes": ["The remaining notes are on the crystal's structure and ground state.", "r²SCAN can give a metal moments that are too large, or that the real one lacks, and can choose the wrong order."], "values": {"log_moment_slope_with_log_volume": 1.49, "hydrostatic_bulk_modulus_GPa": 74.8}, "structure": {"cell": {"a": 8.678, "c": 3.036}, "sites": [["Ca", "1a", 0, 0, 0], ["Mn", "2c", "1/3", "2/3", 0], ["Al", "3f", 0.5, 0, 0], ["Al", "6m", 0.1902, 0.3804, 0.5]], "relaxed_in": "r²SCAN", "starting_structure": "a calculated one from the Alexandria database"}, "ground_state": {"method": "r²SCAN", "program": "dft", "energy_above_hull_meV_per_atom": 88, "magnetic_order": "antiferromagnetic"}, "notes_on_the_results": {"notes": ["With 2% less and more volume (steps of 0.02 in ln V), and the shape and atoms relaxed, in the same magnetic order, the pressure changes by +1.57 and −1.42 GPa, which is a bulk modulus of 74.8 GPa. Each 1% of volume changes a by 0.24% and c by 0.52%.", "The integral of the spin density's size, which is 0.54 μB per atom, changes by −3.04% when squeezed and by +2.93% when stretched, so d ln m/d ln V is 1.49.", "The remaining notes are on the crystal's structure and ground state.", "Another structure of this formula, one built by analogy with a form of CaCo₂Al₉, in space group P6/mmm too, with much the same sites but 9% larger in volume, lies 7 meV per atom below the crystal."]}, "run_times": {"this_property": ["r²SCAN relaxation in a fixed cell, 8 runs (24 atoms, 240 k-points, spin-polarised): from 47 s (2 steps) to 1.9 min (3 steps) on 16 vCPUs, summing to 9.6 min."]}}